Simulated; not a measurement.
{"material": "amorphous Zr₅₀Cu₅₀", "nominal_atomic_percent": {"Cu": 50, "Zr": 50}, "how_its_cells_were_made": "The learned potential PET-MAD-S 1.6 cooled 6 melts of about 100 atoms (starting temperature 1700 to 1900 K) at 13 to 15 K/ps, with its pressure corrected to DFT's, to 45% of their starting temperature, and then to 300 K in a few ps. VASP, in r²SCAN at one k-point, without spin, then relaxed each glass's atoms and volume at 0 K. So fast a quench leaves more disorder than a real glass has, and the composition may really crystallise or unmix.", "cell": "Number 4 of 6. One cell's values scatter about the glass's.", "atoms_in_the_cell": {"Cu": 50, "Zr": 50}, "structure": {"method": "A learned potential's quench, relaxed in r²SCAN by VASP.", "cubic_cell_side_angstrom": 12.012, "positions_angstrom": {"Cu": [[1.93, 3.3, 9.33], [6.75, 11.24, 3.73], [4.38, 2.85, 2.12], [3.79, 1.83, 10.23], [8.8, 5.06, 0.17], [2.71, 9.81, 6.44], [8.95, 7.5, 11.79], [8.98, 0.28, 4.51], [2.81, 11.44, 10.75], [10.86, 8.14, 10.24], [10.9, 0.07, 0.31], [9.99, 5.1, 2.36], [11.45, 0.89, 7.46], [4.82, 1.23, 8.18], [5.76, 4.78, 1.3], [8.62, 9.33, 1.48], [0.25, 6.38, 6.8], [4.0, 9.93, 0.44], [0.44, 3.17, 4.33], [8.73, 0.91, 11.24], [7.23, 10.33, 9.01], [11.22, 9.37, 0.41], [0.77, 11.1, 6.71], [1.98, 6.17, 0.26], [4.19, 9.17, 10.11], [5.77, 4.53, 3.6], [3.63, 1.14, 0.52], [6.72, 11.1, 1.02], [5.37, 7.09, 3.51], [7.19, 7.2, 5.53], [8.32, 3.39, 10.42], [7.55, 9.22, 6.91], [10.42, 7.9, 2.4], [11.74, 1.24, 2.34], [3.8, 6.71, 10.36], [7.92, 3.77, 2.19], [11.46, 0.69, 4.83], [3.78, 9.04, 2.8], [8.26, 7.62, 9.44], [1.47, 1.44, 5.83], [0.18, 4.1, 10.99], [2.2, 10.12, 8.84], [9.55, 6.72, 4.26], [9.41, 11.86, 8.64], [10.61, 4.82, 5.63], [9.58, 9.42, 8.51], [3.23, 2.72, 7.01], [6.21, 9.15, 2.35], [5.84, 3.13, 9.96], [4.06, 3.14, 4.64]], "Zr": [[9.18, 2.41, 6.84], [6.53, 2.24, 0.41], [2.98, 7.46, 7.79], [11.69, 8.59, 5.03], [7.45, 4.82, 8.08], [9.51, 7.17, 6.9], [4.48, 7.21, 0.82], [6.57, 5.67, 10.88], [6.48, 8.77, 11.52], [2.61, 7.59, 4.77], [1.19, 1.63, 11.46], [1.28, 8.32, 2.2], [10.65, 2.21, 9.67], [11.77, 11.18, 9.96], [5.84, 7.62, 8.41], [8.41, 9.19, 4.2], [2.05, 0.75, 8.43], [7.99, 4.76, 4.94], [0.92, 3.79, 1.56], [7.68, 6.63, 2.12], [6.09, 2.86, 6.51], [4.94, 5.81, 5.87], [2.28, 1.6, 3.12], [10.02, 5.49, 9.61], [10.15, 2.82, 0.62], [7.35, 1.33, 8.99], [7.08, 11.82, 6.31], [4.7, 10.68, 7.99], [10.92, 10.61, 2.89], [10.17, 10.76, 6.31], [3.14, 5.32, 2.87], [1.14, 5.96, 9.51], [1.79, 10.84, 4.15], [0.08, 3.54, 7.37], [3.55, 4.05, 11.74], [6.55, 1.94, 3.74], [2.12, 4.75, 5.81], [5.26, 9.29, 5.22], [4.11, 0.44, 5.53], [0.19, 8.71, 8.04], [0.09, 5.9, 3.68], [1.65, 8.68, 11.02], [4.5, 11.61, 2.49], [5.48, 11.75, 10.84], [9.91, 2.72, 3.78], [1.48, 11.18, 1.1], [9.04, 10.24, 11.02], [11.37, 6.45, 0.32], [4.19, 4.64, 8.65], [8.67, 0.41, 1.96]]}}, "density": {"method": "The volume that VASP's r²SCAN gave after the learned potential's quench.", "known_error": "Against 31 measured amorphous metals it was 3% high on average, and its root-mean-square error in a change was 9%.", "g_per_cm3": 7.41}, "resistivity": {"method": "Calculated by the Kubo–Greenwood formula, in r²SCAN without spin, by our plane-wave PAW DFT code, at 500 eV on a shifted 3×3×3 mesh. The formula's delta function is broadened to a half-width of 0.1 eV at 1/e of its height. The conductivity is averaged over the axes. The structure is VASP's relaxed one, with no thermal motion, so the temperature enters only by the Fermi function. Spin–orbit coupling, localisation beyond the cell, and a real sample's impurities, voids and surfaces are left out.", "known_error": "It narrowly missed our bar on 93 measured amorphous metals with under 40% of Mn, Fe and Co. It was about 10% low on average, and the root-mean-square error of the logarithm was 26% (32% among films), against 53% for one constant. By a split made afterwards, the 71 that are based on transition metals give 21% against 28%, with 83% of clearly different pairs in the right order, where our bar is 85%. All ten that measure over 300 µΩ cm came out at 0.4 to 0.7 of that. Only one of the 93 held nitrogen, and none was a boride or phosphide of an early transition metal.", "at_300_k_microohm_cm": 182.0, "at_other_broadenings_microohm_cm": {"0.05 eV": 181.0, "0.2 eV": 174.0, "0.4 eV": 162.0}, "notes_on_the_results": {"cautions": ["Among the checked alloys that were calculated at 100 to 200 µΩ cm, one constant did as well as this method (22%), so a small difference from another such alloy may not be real."]}}, "density_of_states": {"method": "Our sums over the same levels, in r²SCAN without spin, by our plane-wave PAW DFT code, each broadened by exp(−x²/s²) with s = 0.15 eV, and counting both spins.", "known_error": "It wasn't checked against measurements. A measured Sommerfeld coefficient is larger than the bare one, by the electrons' coupling to vibrations and spins.", "at_the_fermi_level_per_ev_and_atom": 0.78}, "run_times": ["r²SCAN ground state and Kubo–Greenwood sums in our DFT code (100 atoms): 332 s on 16 vCPUs (AMD EPYC)."]}